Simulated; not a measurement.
{"formula": "YAu4Sb", "space_group": "F-43m", "property": "Mössbauer parameters", "of": {"nucleus": "121Sb"}, "method": {"name": "r²SCAN", "program": "dft", "known_error": "In our tests its isomer shifts missed 16 measured ones by 0.5 mm/s on average, and its quadrupole couplings missed 83 measured ones of various elements, three of them Sb's, by 10% in the median."}, "notes": ["The parameters are for atoms at rest. Velocities are for the γ ray of 37.13 keV.", "The isomer shift is against InSb, from the density at the nucleus by a straight line that is fitted to the measured shifts of 16 sites. In our tests that line put InSb itself at +0.47 mm/s, and not at zero. How well it ranks similar crystals hasn't been tested.", "The values leave out spin–orbit coupling."], "structure": {"cell": {"a": 7.93}, "sites": [["Y", "4a", 0, 0, 0], ["Au", "16e", 0.6251, 0.6251, 0.6251], ["Sb", "4c", 0.25, 0.25, 0.25]], "relaxed_in": "r²SCAN", "starting_structure": "a calculated one from the Alexandria database"}, "values": {"sites": {"Sb": {"isomer_shift_mm_per_s": -3.71, "quadrupole_coupling_mm_per_s": 0}}}, "ground_state": {"method": "r²SCAN", "program": "dft", "energy_above_hull_meV_per_atom": 121, "magnetic_order": "none"}, "notes_on_the_results": {"notes": ["By Löwdin's projections, Sb's valence shell holds 1.84 s and 3.75 p electrons. These counts move charge from anions to cations, so they compare only between sites with like neighbours, and to about 0.03 electron. In a few test crystals an s electron was worth about −19 mm/s of shift, and a p electron +1.", "The remaining notes are on the crystal's structure and ground state.", "Spin–orbit coupling takes the ground state's density of states at the Fermi level from 0.14 to 0.18 per eV per atom."]}, "run_times": {"this_property": ["r²SCAN single point with electric field gradients, 2 runs (6 atoms): 24 s (12×12×12 k-mesh) and 38 s (15×15×15 k-mesh) on 4 vCPUs (Intel Xeon).", "r²SCAN single point (6 atoms, 9×9×9 k-mesh): 16 s on 4 vCPUs (Intel Xeon).", "Together these used 5.2 vCPU-minutes."]}}